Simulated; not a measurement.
{"series": "A molecule breaks one of a surface atom's bonds (the etchant: HF; the proton's relay: H₂O; the atom's end groups: F₃; the atom's bonds to the solid: 1; the earlier steps: 1 × HF; the kind of bond: one to the solid)", "what_changes": "the surface and its site", "about": "These values are gathered from the members' own records, and the series may have further members that aren't given here. A pair of members is compared in the methods that have both. The methods disagree on it if two put it in opposite orders, each by more than any stated margin, and it's otherwise too close to tell if one is within that margin. Signs are counted likewise. A percentage is null where the mean size is within the margin. Agreement between methods doesn't show that they're right.", "quantities": [{"quantity": "the adsorption energy, in eV", "methods_and_checks": ["Plane-wave PAW DFT on slabs in VASP 6.6.1, with no zero-point terms. A learned potential proposed the structures, r²SCAN+rVV10 converged them, and any other method is a single point on those. Where 17 saddles from the same search were set against experiments, mostly for small molecules on silicon and metals, r²SCAN+rVV10's energy from the gas was off by 0.38 eV on average (70% of their mean size), and too low in 16. Against seven measured activation energies of eliminations from silanes, halodisilanes and germanes in the gas, r²SCAN+rVV10 with zero-point terms was off by 0.18 eV on average (8%), and missed our mark on the changes between like reactions (0.28 eV off, or about 100% of their mean size). On those molecules ωB97M-V (7%) and CCSD(T) (5%) met our marks. The highest step of one atom's removal didn't predict the measured activation energies of eight whole etches of Si and SiO₂, and missed our mark. Three of those, all by halogens or their atoms, had a stage for which no path to a stable product was found, and the other five were off by 0.8 eV on average (about 80%). These checks, and any counts of repeated searches, are from calculations in our DFT code, another code. The quickest 26 of 28 steps that were searched afresh in both codes had the same sort of outcome, though in one a search found only a part of the path. Their r²SCAN+rVV10 barriers and other energies differed by a mean 0.018 eV (under 2%), and by at most 0.05 eV but for two reaction energies (0.13 and 0.28 eV), whose searches probably found different products. The other 2 weren't compared. RPBE has no dispersion term, so can put a state that dispersion binds, as it does a large adsorbed molecule, far too high. The methods' agreement is therefore also counted without it. A value “on a cluster” is a hybrid's on the slab, corrected to the named method on a cluster that is cut from it, and so isn't independent of that hybrid's."], "members": [{"member": "amorphous SiO₂ with 4.1 F per nm²; site 2; (*O)SiF₃; bond to *O (a back bond)", "note": "Its own record lists a doubt.", "r²SCAN+rVV10": -1.14, "CCSD(T) on a cluster": -0.8, "HSE06-D3(BJ)": -0.89, "rev-vdW-DF2": -0.9, "RPBE": -0.15, "ωB97M-V on a cluster": -0.88}, {"member": "α-quartz SiO₂(0001) with 9.7 F per nm²; site 1; (*O)SiF₃; bond to *O (a back bond)", "note": "Its own record lists a doubt. Its path starts with one bond already parted, for which no saddle was located. Its path starts after some of the surface's atoms have changed their bonds, whose barrier wasn't calculated.", "r²SCAN+rVV10": -0.85, "CCSD(T) on a cluster": -0.64, "HSE06-D3(BJ)": -0.72, "rev-vdW-DF2": -0.72, "RPBE": -0.27, "ωB97M-V on a cluster": -0.67}], "agreement": {"margin": 0.03, "all methods but CCSD(T) on a cluster and RPBE and ωB97M-V on a cluster": {"on_each_member's_sign": {"agree": 2, "disagree": 0}, "on_each_pair's_order": {"agree": 1, "disagree": 0}}, "all methods": {"on_each_member's_sign": {"agree": 2, "disagree": 0}, "on_each_pair's_order": {"agree": 0, "disagree": 1}}, "HSE06-D3(BJ) against r²SCAN+rVV10": {"on_each_member's_sign": {"agree": 2, "disagree": 0}, "on_each_pair's_order": {"agree": 1, "disagree": 0}, "mean_difference": 0.19, "mean_absolute_difference_as_percent_of_the_mean_size": 19.1, "mean_absolute_difference_in_changes_between_members_as_percent_of_their_mean_size": 41.4}, "rev-vdW-DF2 against r²SCAN+rVV10": {"on_each_member's_sign": {"agree": 2, "disagree": 0}, "on_each_pair's_order": {"agree": 1, "disagree": 0}, "mean_difference": 0.185, "mean_absolute_difference_as_percent_of_the_mean_size": 18.6, "mean_absolute_difference_in_changes_between_members_as_percent_of_their_mean_size": 37.9}, "CCSD(T) on a cluster against r²SCAN+rVV10": {"on_each_member's_sign": {"agree": 2, "disagree": 0}, "on_each_pair's_order": {"agree": 1, "disagree": 0}, "mean_difference": 0.275, "mean_absolute_difference_as_percent_of_the_mean_size": 27.6, "mean_absolute_difference_in_changes_between_members_as_percent_of_their_mean_size": 44.8}, "RPBE against r²SCAN+rVV10": {"on_each_member's_sign": {"agree": 2, "disagree": 0}, "on_each_pair's_order": {"agree": 0, "disagree": 1}, "mean_difference": 0.785, "mean_absolute_difference_as_percent_of_the_mean_size": 78.9, "mean_absolute_difference_in_changes_between_members_as_percent_of_their_mean_size": 141.4}, "ωB97M-V on a cluster against r²SCAN+rVV10": {"on_each_member's_sign": {"agree": 2, "disagree": 0}, "on_each_pair's_order": {"agree": 1, "disagree": 0}, "mean_difference": 0.22, "mean_absolute_difference_as_percent_of_the_mean_size": 22.1, "mean_absolute_difference_in_changes_between_members_as_percent_of_their_mean_size": 27.6}}}, {"quantity": "the reaction energy, in eV", "methods_and_checks": ["Plane-wave PAW DFT on slabs in VASP 6.6.1, with no zero-point terms. A learned potential proposed the structures, r²SCAN+rVV10 converged them, and any other method is a single point on those. Where 17 saddles from the same search were set against experiments, mostly for small molecules on silicon and metals, r²SCAN+rVV10's energy from the gas was off by 0.38 eV on average (70% of their mean size), and too low in 16. Against seven measured activation energies of eliminations from silanes, halodisilanes and germanes in the gas, r²SCAN+rVV10 with zero-point terms was off by 0.18 eV on average (8%), and missed our mark on the changes between like reactions (0.28 eV off, or about 100% of their mean size). On those molecules ωB97M-V (7%) and CCSD(T) (5%) met our marks. The highest step of one atom's removal didn't predict the measured activation energies of eight whole etches of Si and SiO₂, and missed our mark. Three of those, all by halogens or their atoms, had a stage for which no path to a stable product was found, and the other five were off by 0.8 eV on average (about 80%). These checks, and any counts of repeated searches, are from calculations in our DFT code, another code. The quickest 26 of 28 steps that were searched afresh in both codes had the same sort of outcome, though in one a search found only a part of the path. Their r²SCAN+rVV10 barriers and other energies differed by a mean 0.018 eV (under 2%), and by at most 0.05 eV but for two reaction energies (0.13 and 0.28 eV), whose searches probably found different products. The other 2 weren't compared. RPBE has no dispersion term, so can put a state that dispersion binds, as it does a large adsorbed molecule, far too high. The methods' agreement is therefore also counted without it. A value “on a cluster” is a hybrid's on the slab, corrected to the named method on a cluster that is cut from it, and so isn't independent of that hybrid's."], "members": [{"member": "amorphous SiO₂ with 4.1 F per nm²; site 2; (*O)SiF₃; bond to *O (a back bond)", "note": "Its own record lists a doubt. It's to the lowest product found. The path's own is -0.20 eV in r²SCAN+rVV10.", "r²SCAN+rVV10": -0.26, "HSE06-D3(BJ)": -0.23, "rev-vdW-DF2": -0.3, "RPBE": -0.63}, {"member": "α-quartz SiO₂(0001) with 9.7 F per nm²; site 1; (*O)SiF₃; bond to *O (a back bond)", "note": "Its own record lists a doubt. Its path starts after some of the surface's atoms have changed their bonds, whose barrier wasn't calculated.", "r²SCAN+rVV10": -0.09, "CCSD(T) on a cluster": -0.08, "HSE06-D3(BJ)": -0.08, "rev-vdW-DF2": -0.19, "RPBE": -0.72, "ωB97M-V on a cluster": -0.07}], "agreement": {"margin": 0.03, "all methods but RPBE and CCSD(T) on a cluster and ωB97M-V on a cluster": {"on_each_member's_sign": {"agree": 2, "disagree": 0}, "on_each_pair's_order": {"agree": 1, "disagree": 0}}, "all methods": {"on_each_member's_sign": {"agree": 2, "disagree": 0}, "on_each_pair's_order": {"agree": 0, "disagree": 1}}, "HSE06-D3(BJ) against r²SCAN+rVV10": {"on_each_member's_sign": {"agree": 2, "disagree": 0}, "on_each_pair's_order": {"agree": 1, "disagree": 0}, "mean_difference": 0.02, "mean_absolute_difference_as_percent_of_the_mean_size": 11.4, "mean_absolute_difference_in_changes_between_members_as_percent_of_their_mean_size": 11.8}, "rev-vdW-DF2 against r²SCAN+rVV10": {"on_each_member's_sign": {"agree": 2, "disagree": 0}, "on_each_pair's_order": {"agree": 1, "disagree": 0}, "mean_difference": -0.07, "mean_absolute_difference_as_percent_of_the_mean_size": 40.0, "mean_absolute_difference_in_changes_between_members_as_percent_of_their_mean_size": 35.3}, "RPBE against r²SCAN+rVV10": {"on_each_member's_sign": {"agree": 2, "disagree": 0}, "on_each_pair's_order": {"agree": 0, "disagree": 1}, "mean_difference": -0.5, "mean_absolute_difference_as_percent_of_the_mean_size": 285.7, "mean_absolute_difference_in_changes_between_members_as_percent_of_their_mean_size": 152.9}}}]}